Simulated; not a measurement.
{"formula": "Li2HgZnF8", "space_group": "C2/m", "property": "Bader charges", "method": {"name": "r²SCAN, with Bader's analysis of the density", "program": "our DFT code", "known_error": "In our tests on over 100 crystals, our DFT code's and VASP's mean charges of an element differed by 0.01 e in the median, and by about 0.3 e at most, in perchlorates, where our DFT code's match a calculation with all the electrons."}, "notes": ["Sites are numbered by element in the order of the structure's list, and are given only where an element's atoms differ by 0.05 e or more.", "A Bader charge is not an oxidation state: in a salt it's usually smaller, and in an alloy it also counts how the atoms share the space.", "Our own script averages the atoms' charges, and gives any maximum of the density on a bond between two like atoms of a non-metal or metalloid to those atoms.", "Electrons between the atoms, as in an electride, count as an atom's unless the density has a maximum there.", "The values leave out spin–orbit coupling.", "The remaining notes are on the crystal's structure and ground state.", "Without a U, r²SCAN can turn an insulating oxide or halide with moments into a metal.", "r²SCAN can give a metal moments that are too large, or that the real one lacks, and can choose the wrong order."], "caution": "The crystal's structure or ground state is in some doubt; see the notes after the results.", "structure": {"cell": {"a": 6.609, "b": 6.373, "c": 6.683, "beta": 95.12}, "sites": [["Li", "4i", 0.492, 0, 0.7192], ["Hg", "2a", 0, 0, 0], ["Zn", "2c", 0, 0, 0.5], ["F", "4g", 0, 0.3153, 0], ["F", "4h", 0, 0.2956, 0.5], ["F", "4i", 0.1989, 0, 0.2541], ["F", "4i", 0.2038, 0, 0.7163]], "relaxed_in": "r²SCAN", "starting_structure": "a calculated one from the Alexandria database"}, "values": {"mean_charges_e": {"Li": 0.92, "Hg": 1.71, "Zn": 1.67, "F": -0.65}, "charges_of_unlike_sites_e": {"F1": -0.58, "F2": -0.71, "F3": -0.62, "F4": -0.7}, "mean_basin_volumes_Å3": {"Li": 3.1, "Hg": 15.3, "Zn": 8.0, "F": 13.8}}, "ground_state": {"method": "r²SCAN", "program": "our DFT code", "energy_above_hull_meV_per_atom": 35, "magnetic_order": "ferromagnetic", "kind_of_order_is_decided_in_this_method": false}, "notes_on_the_results": {"notes": ["The remaining notes are on the crystal's structure and ground state.", "The magnetic order is undecided, since the lowest states are too close to rank with confidence."]}, "run_times": {"this_property": ["Our DFT code, r²SCAN single point with Bader charges (12 atoms, 768 k-points, spin-polarised): 49 s on 16 vCPUs (Intel Xeon)."]}}